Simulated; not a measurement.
{"formula": "K3P6N11", "space_group": "P4_132", "property": "point defect", "of": {"defect": "Ba on K's site", "site": ["K", "8c", 0.7506, 0.7506, 0.7506]}, "method": {"name": "r²SCAN supercell at one k-point, searched from several starting structures in PBEsol, relaxed in VASP, given its energies by single points in our DFT code, corrected for its size, and set against HSE06's band edges", "program": "VASP 6.6.1 for the supercells' structures, with our DFT code for their energies, our DFT code for the band edges and the permittivity, and pydefect 0.10.1 for the correction", "known_error": "Twenty donors' levels were 0.15 eV from measured ones on average, but the seven deeper than 0.1 eV were 0.4 off and the worst 1.4; formation energies were 0.5 eV off for Schottky and Frenkel pairs, nearly all in halides, and a like calculation of neutral oxygen vacancies was 0.8 eV off. All those tests but the oxygen vacancies' had VASP's energies for the supercells, and not our DFT code's. The cells weren't relaxed again in our DFT code, which would usually change the energies only slightly."}, "notes": ["This Ba has its usual valence at a charge of +1, so at −1 and −3 the last electrons may be trapped on the host's atoms beside it. Only the nearest neighbours are listed, so longer bonds may be left out. HSE06 often makes so wide a gap too narrow, by a few tenths of an eV or, in the widest, by over 2 eV, so levels may lie further from one edge or both than is given, and one just inside the true gap may be missed. The edges' error also passes into the formation energies of charged states, and of those with a shallow or localised carrier.", "The remaining notes are on the crystal's structure and ground state.", "The gap in r²SCAN is typically 20 to 30% too narrow, by our tests."], "caution": "Some of these results are doubtful; see the notes after them.", "structure": {"cell": {"a": 10.409}, "sites": [["K", "4a", 0.375, 0.375, 0.375], ["K", "8c", 0.7506, 0.7506, 0.7506], ["P", "24e", 0.0334, 0.8221, 0.5516], ["N", "8c", 0.2037, 0.2037, 0.2037], ["N", "12d", 0.125, 0.1976, 0.4476], ["N", "24e", 0.0139, 0.3556, 0.2791]], "relaxed_in": "r²SCAN", "starting_structure": "a calculated one from the Materials Project"}, "values": {"host_band_gap_eV": 5.39, "stable_charges": [1, -1, -3], "transition_levels": [{"charges": "+1/-1", "above_valence_band_eV": 3.9, "below_conduction_band_eV": 1.5}, {"charges": "-1/-3", "above_valence_band_eV": 5.18, "below_conduction_band_eV": 0.21}], "formation_energy_with_fermi_level_at_valence_band_top_eV": {"+1": -2.44, "-1": 5.35, "-2": 11.11, "-3": 15.72}, "formation_energy_with_fermi_level_in_mid_gap_eV": 0.26, "growth_for_these_energies": {"chemical_potentials_from_elements_at_0_K_eV": {"Ba": -2.8, "K": -0.93}, "in_equilibrium_with": ["solid K₃P₇ (structure by analogy)", "solid K₂P₃ from the Materials Project", "solid BaP₂N₄ from the Materials Project"]}}, "ground_state": {"method": "r²SCAN", "program": "our DFT code", "energy_above_hull_meV_per_atom": 0, "magnetic_order": "none"}, "notes_on_the_results": {"notes": ["Charges from +1 to −3 were calculated, in a supercell of 80 atoms whose images lie 10.4 Å apart. There, at one mean-value k-point, away from Γ, VASP relaxed 25 defect structures with PBEsol, and then, with r²SCAN, the best at each charge that the defect held. A relaxation stops, often at its first step in the second functional, once it is predicted to gain under 4 meV more in the first or 8 meV in the second, and that gain is counted. One that runs out of steps may have up to 50 meV left. The size correction (after Kumagai and Oba) uses a static permittivity of 8.5. Of two sites it is on the one that is lowest at a charge of +1, by 0.83 eV in PBEsol. Its other charges were started only there, and on another site its levels may differ.", "Aligned by the mean electrostatic potential, HSE06's valence-band top lies 0.64 eV below r²SCAN's, and its conduction-band bottom 0.17 eV above r²SCAN's, whose gap is 4.58 eV with the supercell's settings. Unless it is said below, a deep level stays put while those edges move, so its depth changes by that edge's shift.", "The formation energies and levels are from single points in our DFT code with r²SCAN, at the same k-point, on the structures that VASP relaxed: the perfect cell's and the defect's at charges of +1, 0, −1, −2 and −3, and also as the trapped electron distorts it. The elements' energies are our DFT code's too, as the chemical potentials are. The structures, the spins and the orbitals that decide which states count are VASP's. So are r²SCAN's own gap and band edges above.", "The level (+1/−1) takes more than one electron at once (negative U), and there the charge 0 lies 0.78 eV higher with its electron self-trapped (and its self-interaction taken out). The level (−1/−3) takes more than one electron at once (negative U), and there the charge −2 lies 0.57 eV higher.", "At a charge of +1, it has 6 N at 2.76 to 2.97 Å, where K had 6 N at 2.75 to 2.98 Å. At a charge of −1, it has 8 N at 2.75 to 3.24 Å and 1 P at 2.99 Å, where K had 6 N at 2.75 to 2.98 Å, and one P atom has moved 1.2 Å off its site. At a charge of −3, it has 5 N at 2.45 to 2.91 Å, where K had 6 N at 2.75 to 2.98 Å (of which 1 N is now 4.26 Å away), and lies 0.6 Å off the site, and one N atom has moved 1.9 Å away from the defect's site.", "By these energies the crystal can't form from N₂ at 1000 K and 1 bar (−1.03 eV for N), so the growth that needs the least of that gas is taken, whether or not it is the best.", "That near the conduction-band bottom, and at so high a charge, (−1/−3) may not lie in the gap at all, given the error of the correction for the cell's size.", "These further numbers aren't settled. The distortion that traps the electron costs 2.33 eV, so that its light would peak at 2.34 eV.", "With the Fermi level at the valence-band top, the formation energy is 2.23 eV at a charge of 0. By these runs that charge is never stable.", "With the Fermi level less than 2.44 eV above the valence-band top, or less than 0.15 eV below the conduction-band bottom, its energy is below zero, so it would form until it had pushed the Fermi level back."]}, "run_times": {"this_property": ["Our DFT code, r²SCAN single point (80 atoms, 3×3×3 k-mesh): 14 s on 16 vCPUs (Intel Xeon).", "Our DFT code, HSE06 single point (80 atoms, 4 k-points): 1.7 min on 32 vCPUs (Intel Xeon).", "Our DFT code, r²SCAN single point with band energies (80 atoms, 3×3×3 k-mesh, bands at 4 k-points): 13 s on 16 vCPUs (AMD EPYC).", "Our DFT code, r²SCAN DFPT Γ-point phonons, permittivity and Born charges with their ground state (80 atoms, 3×3×3 k-mesh, further k-points of its own for the field's response): 4.7 min on 16 vCPUs (AMD EPYC).", "pydefect, finite-size charge corrections, 39 runs: 2 to 5 s each on 4 vCPUs, summing to 98 s.", "Our DFT code, r²SCAN single point, 7 runs (80 atoms, 1 k-point): from 24 s (charged cell) to 2.7 min on 4 vCPUs (Intel Xeon), summing to 7.8 min.", "Our DFT code, r²SCAN single point with band energies (80 atoms, 3×3×3 k-mesh, bands at 11 k-points): 1.9 min on 4 vCPUs (Intel Xeon).", "Its runs, timed or not, include those on the perfect crystal, and any on an element, but not those behind its hull of competing phases."]}}